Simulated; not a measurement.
{"formula": "La4IrSe2S", "space_group": "P2/m", "property": "Bader charges", "method": {"name": "r²SCAN+rVV10, with Bader's analysis of the density", "program": "our DFT code", "known_error": "In our tests on over 100 crystals, our DFT code's and VASP's mean charges of an element differed by 0.01 e in the median, and by about 0.3 e at most, in perchlorates, where our DFT code's match a calculation with all the electrons."}, "notes": ["Sites are numbered by element in the order of the structure's list, and are given only where an element's atoms differ by 0.05 e or more.", "A Bader charge is not an oxidation state: in a salt it's usually smaller, and in an alloy it also counts how the atoms share the space.", "Our own script averages the atoms' charges, and gives any maximum of the density on a bond between two like atoms of a non-metal or metalloid to those atoms.", "Electrons between the atoms, as in an electride, count as an atom's unless the density has a maximum there.", "The values leave out spin–orbit coupling."], "structure": {"cell": {"a": 7.447, "b": 4.172, "c": 7.538, "beta": 110.12}, "sites": [["La", "2m", 0.2558, 0, 0.7592], ["La", "2n", 0.2266, 0.5, 0.2216], ["Ir", "1a", 0, 0, 0], ["Se", "1f", 0, 0.5, 0.5], ["Se", "1g", 0.5, 0, 0.5], ["S", "1e", 0.5, 0.5, 0]], "relaxed_in": "r²SCAN+rVV10", "starting_structure": "a calculated one from the Alexandria database"}, "values": {"mean_charges_e": {"La": 1.58, "Ir": -2.03, "Se": -1.4, "S": -1.49}, "charges_of_unlike_sites_e": {"La1": 1.65, "La2": 1.51}, "mean_basin_volumes_Å3": {"La": 22.6, "Ir": 34.0, "Se": 33.3, "S": 28.7}}, "ground_state": {"method": "r²SCAN+rVV10", "program": "our DFT code", "energy_above_hull_meV_per_atom": 16, "magnetic_order": "none"}, "run_times": {"this_property": ["Our DFT code, r²SCAN+rVV10 single point with Bader charges (8 atoms, 384 k-points): 16 s on 16 vCPUs (AMD EPYC)."]}}